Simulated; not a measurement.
{"formula": "Sr3Ga4O9", "space_group": "P-1", "property": "refractive index and optical absorption", "method": {"name": "r²SCAN by independent particles, moved to HSE06's gap, without excitons, local fields, phonons or spin–orbit coupling", "program": "dft", "known_error": "In our tests on 54 crystals with direct gaps over 1.2 eV, it missed the refractive index measured below the gap by 3% on average, while Abbe numbers were about a quarter too high, and absorption near the edge was often only half the measured."}, "notes": ["The remaining notes are on the crystal's structure and ground state.", "The gap in r²SCAN is typically 20 to 30% too narrow, by our tests."], "structure": {"cell": {"a": 6.753, "b": 8.036, "c": 9.719, "alpha": 85.11, "beta": 72.59, "gamma": 74.34}, "sites": [["Sr", "2i", 0.0589, 0.0523, 0.1887], ["Sr", "2i", 0.1852, 0.5687, 0.1771], ["Sr", "2i", 0.3129, 0.2151, 0.4609], ["Ga", "2i", 0.2511, 0.7498, 0.4433], ["Ga", "2i", 0.3356, 0.5515, 0.7335], ["Ga", "2i", 0.3907, 0.1707, 0.8005], ["Ga", "2i", 0.4388, 0.8052, 0.9189], ["O", "2i", 0.0197, 0.8169, 0.3759], ["O", "2i", 0.2063, 0.3733, 0.7627], ["O", "2i", 0.2168, 0.7409, 0.6383], ["O", "2i", 0.2425, 0.0155, 0.8984], ["O", "2i", 0.2921, 0.2426, 0.2028], ["O", "2i", 0.3012, 0.6359, 0.9123], ["O", "2i", 0.377, 0.5223, 0.3711], ["O", "2i", 0.4106, 0.8009, 0.1142], ["O", "2i", 0.4366, 0.8975, 0.3849]], "relaxed_in": "r²SCAN", "starting_structure": "a calculated one from the Materials Project"}, "values": {"refractive_index_at_long_wavelengths": 1.73, "electronic_permittivity": 3.01, "refractive_index_at_589_nm": 1.76, "refractive_index_at_589_nm_by_polarisation": {"at 37° from c": 1.75, "at 51° from b": 1.76, "at 35° from a": 1.77}, "birefringence_at_long_wavelengths": 0.017, "birefringence_at_589_nm": 0.017, "abbe_number": 42, "onset_of_direct_absorption_at_1_per_μm_eV": 4.82, "onset_above_band_gap_eV": 0.18, "onset_of_direct_absorption_at_10_per_μm_eV": 5.53, "direct_absorption_at_589_nm_per_μm": 0, "efficiency_of_an_ideal_solar_cell_0.5_μm_thick_by_direct_absorption_percent": 0.0}, "ground_state": {"method": "r²SCAN", "program": "dft", "energy_above_hull_meV_per_atom": 0, "magnetic_order": "none"}, "notes_on_the_results": {"notes": ["Every transition is moved up by 1.08 eV, which makes the least direct gap 4.69 eV, as in HSE06. The band gap in HSE06 is 4.64 eV, and without phonons nothing is absorbed between the two.", "The transition across r²SCAN's least direct gap, at Γ, is allowed: its Kane energy 2|p|²/m is 1.1 eV, as a mean over polarisations.", "Some polarisation reaches 1 per μm at 4.71 eV, and at 4.92 eV all of them do, a spread of 0.22 eV.", "Up to 12 eV, the mean ε₂, smoothed, has a peak of 3.0 at 10.7 eV.", "The onsets share the error of HSE06's gap. In our tests on crystals other than halides to which it gave 4 to 6 eV, HSE06 missed 14 measured band gaps by 0.4 eV on average, nearly always too narrow, and 28 edges of absorption by as much, either way."]}, "run_times": {"this_property": ["HSE06 single point with band energies (32 atoms, 12 k-points, bands at 1 k-point): 2.6 min on 16 vCPUs (AMD EPYC).", "r²SCAN single point with independent-particle optics, 2 runs (32 atoms, 48 k-points): 34 s (1 k-point for the optics, 87 empty bands) and 18 min (131 empty bands) on 16 vCPUs (AMD EPYC).", "Together these used 5.7 vCPU-hours."]}}